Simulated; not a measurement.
{"formula": "Pr6N3S4Br", "space_group": "Pnma", "property": "orbital make-up of the electronic states", "method": {"name": "r²SCAN, with Löwdin's projections of the states", "program": "our DFT code", "known_error": "In our tests on 61 crystals, our DFT code and VASP agreed within 0.05 eV on a centre and 1 point on a share nine times in ten, but another choice of orbitals often changes a share by 10 to 60% of itself, and typically moves a centre by 0.1 eV, or by 0.3 for an early metal's d and 0.7 for a metal's p."}, "notes": ["Our DFT code projects the states on free atoms' orbitals, made orthogonal by Löwdin's method, and our own script averages over energy, so counts and shares are approximate.", "A shell's centre is the mean energy of the middle 80% of its filled states, over all its element's atoms, and its marks are the means around their 10% and 90% points. Its count includes its share of the bonds, so a formally empty shell has one too.", "What a shell has below the lowest energy that is counted, as in the 2s bands of N, O and F, is left out, so its count can be short.", "Energies are from the valence-band top, and states are counted down to −12 eV. A shell may have gaps between its marks, so its centre is a mean and needn't be a level. Weight in a distant band can pull a mark far out, and the centre too.", "The shares of the highest filled and the lowest empty state are means over any states that are degenerate with them. Those within 0.3 eV can differ, since a flatter band nearby can outweigh that state.", "The rest of the states lies in shells that aren't named, such as most elements' outer s, or in no orbital, as between the atoms. Most metals' empty p shells aren't projected on, so their neighbours' counts and shares take in part of that weight.", "The d shell of Pr is wide enough to take in part of the neighbours' states, so its weight in the filled states can be too high.", "These states are calculated without spin–orbit coupling, which would split Br 4p.", "The remaining notes are on the crystal's structure and ground state.", "Pr is calculated as trivalent, with its 4f electrons held in the core, so their moment and levels are left out. Its PAW file is pslibrary's, regenerated with an added f projector that was set by agreement with VASP.", "The gap in r²SCAN is typically 20 to 30% too narrow, by our tests."], "structure": {"cell": {"a": 11.599, "b": 4.066, "c": 27.593}, "sites": [["Pr", "4c", 0.0581, 0.25, 0.078], ["Pr", "4c", 0.0615, 0.25, 0.8072], ["Pr", "4c", 0.0994, 0.25, 0.5356], ["Pr", "4c", 0.1251, 0.25, 0.2835], ["Pr", "4c", 0.2549, 0.25, 0.6711], ["Pr", "4c", 0.2515, 0.25, 0.9359], ["N", "4c", 0.3867, 0.25, 0.7379], ["N", "4c", 0.4014, 0.25, 0.9861], ["N", "4c", 0.4381, 0.25, 0.6254], ["S", "4c", 0.2935, 0.25, 0.1023], ["S", "4c", 0.3095, 0.25, 0.3622], ["S", "4c", 0.357, 0.25, 0.4942], ["S", "4c", 0.3646, 0.25, 0.2355], ["Br", "4c", 0.4613, 0.25, 0.8627]], "relaxed_in": "r²SCAN", "starting_structure": "a measured one from the Crystallography Open Database"}, "values": {"filled_shells": {"Pr 5d": {"electrons_per_atom": 1.7, "centre_eV": -2.38, "lower_mark_eV": -8.5, "upper_mark_eV": -0.8}, "N 2p": {"electrons_per_atom": 4.0, "centre_eV": -1.13, "lower_mark_eV": -2.2, "upper_mark_eV": -0.4}, "S 3p": {"electrons_per_atom": 4.7, "centre_eV": -2.28, "lower_mark_eV": -3.4, "upper_mark_eV": -1.0}, "Br 4p": {"electrons_per_atom": 5.4, "centre_eV": -3.43, "lower_mark_eV": -4.0, "upper_mark_eV": -1.8}}, "shares_within_0.3_eV_of_the_valence_band_top_percent": {"N 2p": 70, "S 3p": 15, "Pr 5d": 10, "the rest": 4}, "shares_within_0.3_eV_of_the_conduction_band_bottom_percent": {"Pr 5d": 76, "S 3p": 9, "N 2p": 5, "Br 4p": 1, "the rest": 10}, "shares_of_the_highest_filled_state_percent": {"N 2p": 77, "S 3p": 12, "Pr 5d": 6, "the rest": 5}, "shares_of_the_lowest_empty_state_percent": {"Pr 5d": 73, "S 3p": 11, "N 2p": 4, "Br 4p": 1, "the rest": 11}}, "ground_state": {"method": "r²SCAN", "program": "our DFT code", "energy_above_hull_meV_per_atom": 0, "magnetic_order_without_4f_moments": "none"}, "run_times": {"this_property": ["Our DFT code, r²SCAN single point with density of states (56 atoms, 54 k-points, 210-point k-mesh for the density of states): 8.4 min on 16 vCPUs (AMD EPYC)."]}}